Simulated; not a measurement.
{"formula": "C12H8CuI2N2O4", "space_group": "P2_1/c", "property": "orbital make-up of the electronic states", "method": {"name": "r²SCAN+rVV10, with Löwdin's projections of the states", "program": "our DFT code", "known_error": "In our tests on 61 crystals, our DFT code and VASP agreed within 0.05 eV on a centre and 1 point on a share nine times in ten, but another choice of orbitals often changes a share by 10 to 60% of itself, and typically moves a centre by 0.1 eV, or by 0.3 for an early metal's d and 0.7 for a metal's p."}, "notes": ["Our DFT code projects the states on free atoms' orbitals, made orthogonal by Löwdin's method, and our own script averages over energy, so counts and shares are approximate.", "A shell's centre is the mean energy of the middle 80% of its filled states, over all its element's atoms, and its marks are the means around their 10% and 90% points. Its count includes its share of the bonds, so a formally empty shell has one too.", "Energies are from the valence-band top, and states are counted down to −12 eV. A shell may have gaps between its marks, so its centre is a mean and needn't be a level. Weight in a distant band can pull a mark far out, and the centre too.", "The shares of the highest filled and the lowest empty state are means over any states that are degenerate with them. Those within 0.3 eV can differ, since a flatter band nearby can outweigh that state.", "The rest of the states lies in shells that aren't named, such as most elements' outer s, or in no orbital, as between the atoms. Most metals' empty p shells aren't projected on, so their neighbours' counts and shares take in part of that weight.", "These states are calculated without spin–orbit coupling, which would split I 5p.", "The remaining notes are on the crystal's structure and ground state.", "r²SCAN binds monovalent Cu in oxides too weakly against divalent Cu and the metal, by about 0.1 eV for each Cu atom in our test against measurement. So it makes Cu₂O unstable against CuO and Cu, though the real one is stable. r²SCAN binds monovalent Cu in halides too weakly against divalent Cu and the metal, by 0.3 to 0.5 eV for each Cu atom in our tests against measurement. So it makes the real CuCl, CuBr and CuI unstable, and halides with less Cu too stable.", "Without a U, the gap in r²SCAN+rVV10 of a compound with moments on an open d shell can be several times too narrow.", "r²SCAN+rVV10 can choose the wrong magnetic order, or give one to a crystal that really has none."], "caution": "Some of these results are doubtful; see the notes after them.", "structure": {"cell": {"a": 5.562, "b": 12.616, "c": 11.995, "beta": 115.76}, "sites": [["N", "4e", 0.0526, 0.0949, 0.8828], ["H", "4e", 0.3171, 0.7309, 0.8753], ["H", "4e", 0.3458, 0.5863, 0.7399], ["H", "4e", 0.4567, 0.1111, 0.9956], ["H", "4e", 0.5202, 0.2533, 0.8674], ["Cu", "2a", 0, 0, 0], ["C", "4e", 0.1046, 0.246, 0.2364], ["C", "4e", 0.1281, 0.1552, 0.1612], ["C", "4e", 0.1412, 0.7056, 0.7949], ["C", "4e", 0.1589, 0.6261, 0.7196], ["C", "4e", 0.2916, 0.1389, 0.9119], ["C", "4e", 0.3252, 0.2184, 0.8405], ["O", "4e", 0.0901, 0.6249, 0.4276], ["O", "4e", 0.3484, 0.113, 0.186], ["I", "4e", 0.2013, 0.5439, 0.1007]], "relaxed_in": "r²SCAN+rVV10", "starting_structure": "a measured one from the Crystallography Open Database"}, "values": {"filled_shells": {"N 2p": {"electrons_per_atom": 3.6, "centre_eV": -5.5, "lower_mark_eV": -10.5, "upper_mark_eV": -2.1}, "H 1s": {"electrons_per_atom": 0.7, "centre_eV": -6.43, "lower_mark_eV": -10.4, "upper_mark_eV": -3.9}, "Cu 3d": {"electrons_per_atom": 9.3, "centre_eV": -2.31, "lower_mark_eV": -4.6, "upper_mark_eV": -1.1}, "C 2p": {"electrons_per_atom": 2.5, "centre_eV": -5.42, "lower_mark_eV": -9.3, "upper_mark_eV": -1.9}, "O 2p": {"electrons_per_atom": 4.7, "centre_eV": -3.78, "lower_mark_eV": -7.3, "upper_mark_eV": -1.3}, "I 5p": {"electrons_per_atom": 5.0, "centre_eV": -1.7, "lower_mark_eV": -3.7, "upper_mark_eV": -0.5}}, "shares_within_0.3_eV_of_the_valence_band_top_percent": {"Cu 3d": 32, "O 2p": 29, "N 2p": 19, "C 2p": 6, "I 5p": 3, "H 1s": 2, "the rest": 9}, "shares_within_0.3_eV_of_the_conduction_band_bottom_percent": {"Cu 3d": 55, "O 2p": 17, "N 2p": 12, "C 2p": 4, "I 5p": 2, "H 1s": 1, "the rest": 8}, "shares_of_the_highest_filled_state_percent": {"Cu 3d": 31, "O 2p": 30, "N 2p": 19, "C 2p": 6, "I 5p": 3, "H 1s": 2, "the rest": 9}, "shares_of_the_lowest_empty_state_percent": {"Cu 3d": 55, "O 2p": 16, "N 2p": 12, "C 2p": 4, "I 5p": 3, "H 1s": 2, "the rest": 8}}, "ground_state": {"method": "r²SCAN+rVV10", "program": "our DFT code", "energy_above_hull_meV_per_atom": 254, "magnetic_order": "antiferromagnetic", "kind_of_order_is_decided_in_this_method": false}, "notes_on_the_results": {"notes": ["What a shell has below the lowest energy that is counted, as in the 2s bands of N, O and F, is left out, so its count can be short. That limit may run through a band here, so the marks and centres of N 2p and H 1s may depend on it.", "The remaining notes are on the crystal's structure and ground state.", "The magnetic order is undecided, since the lowest states are too close to rank with confidence."]}, "run_times": {"this_property": ["Our DFT code, r²SCAN+rVV10 single point with density of states (58 atoms, 45 k-points, 250-point k-mesh for the density of states, spin-polarised): 6.3 min on 16 vCPUs (AMD EPYC)."]}}